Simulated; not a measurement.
{"formula": "WMnP", "space_group": "Pnma", "property": "orbital make-up of the electronic states", "method": {"name": "r²SCAN, with Löwdin's projections of the states", "program": "our DFT code", "known_error": "In our tests on 61 crystals, our DFT code and VASP agreed within 0.05 eV on a centre and 1 point on a share nine times in ten, but another choice of orbitals often changes a share by 10 to 60% of itself, and typically moves a centre by 0.1 eV, or by 0.3 for an early metal's d and 0.7 for a metal's p."}, "notes": ["Our DFT code projects the states on free atoms' orbitals, made orthogonal by Löwdin's method, and our own script averages over energy, so counts and shares are approximate.", "A shell's centre is the mean energy of the middle 80% of its filled states, over all its element's atoms, and its marks are the means around their 10% and 90% points. Its count includes its share of the bonds, so a formally empty shell has one too.", "Energies are from the Fermi level, and states are counted down to −12 eV, or −17 for W 5d and P 3p. A shell may have gaps between its marks, so its centre is a mean and needn't be a level. Weight in a distant band can pull a mark far out, and the centre too.", "Densities of states are of both spins, and are converged to about 5%, except beside narrow peaks and in dips. Those at the Fermi level are averaged over about 0.1 eV, so beside a steep edge they take in its tail.", "The rest of the states lies in shells that aren't named, such as most elements' outer s, or in no orbital, as between the atoms. Most metals' empty p shells aren't projected on, so their neighbours' counts and shares take in part of that weight.", "These states are calculated without spin–orbit coupling, which would split W 5d.", "The remaining notes are on the crystal's structure and ground state.", "r²SCAN can give a metal moments that are too large, or that the real one lacks, and can choose the wrong order."], "structure": {"cell": {"a": 5.793, "b": 3.733, "c": 6.98}, "sites": [["W", "4c", 0.0408, 0.25, 0.1681], ["Mn", "4c", 0.1382, 0.25, 0.5543], ["P", "4c", 0.2534, 0.25, 0.865]], "relaxed_in": "r²SCAN", "starting_structure": "a calculated one from the Alexandria database"}, "values": {"filled_shells": {"W 5d": {"electrons_per_atom": 5.3, "centre_eV": -3.45, "lower_mark_eV": -7.9, "upper_mark_eV": -0.6}, "Mn 3d": {"electrons_per_atom": 5.9, "centre_eV": -2.65, "lower_mark_eV": -5.5, "upper_mark_eV": -0.8}, "P 3p": {"electrons_per_atom": 3.6, "centre_eV": -6.1, "lower_mark_eV": -8.2, "upper_mark_eV": -3.2}}, "states_at_the_fermi_level_per_eV_per_atom": 0.42, "mean_states_per_eV_per_atom_in_ranges_from_the_fermi_level": {"−1.5 to 0 eV": 0.64, "−0.3 to 0 eV": 0.46, "0 to 0.3 eV": 0.57, "0 to 1.5 eV": 0.71}, "shares_at_the_fermi_level_percent": {"Mn 3d": 45, "W 5d": 43, "P 3p": 5, "the rest": 7}, "states_at_the_fermi_level_per_eV_per_atom_of_its_element": {"W 5d": 0.54, "Mn 3d": 0.57, "P 3p": 0.063}}, "ground_state": {"method": "r²SCAN", "program": "our DFT code", "energy_above_hull_meV_per_atom": 107, "magnetic_order": "antiferromagnetic"}, "notes_on_the_results": {"notes": ["Within 1.5 eV of the Fermi level the density of states, per eV and atom and averaged over about 0.1 eV, is highest (0.88) at +1.00 eV. Within 1.5 eV of the Fermi level it is lowest (0.39) at −0.05 eV."]}, "run_times": {"this_property": ["Our DFT code, r²SCAN single point with density of states (12 atoms, 300 k-points, 2,160-point k-mesh for the density of states, spin-polarised): 1.9 min on 16 vCPUs (AMD EPYC)."]}}